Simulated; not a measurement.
{"formula": "MnNbO4", "space_group": "C2/m", "property": "lattice thermal conductivity", "of": {"temperature_K": 600}, "method": {"name": "the phonons' Boltzmann equation with three-phonon, four-phonon and isotope scattering but none by spins, and wave-like tunnelling between branches, on forces from r²SCAN+U", "program": "The DFT code, phono3py 4.13 and FourPhonon 1.3, with our own scripts for the force constants", "known_error": "In our test of r²SCAN near 300 K on 7 crystals with such strongly damped phonons, it was typically a factor of 1.4 from the measured value, and mostly too low. None of those was a metal or a magnet, or held hydrogen."}, "notes": ["The crystal is taken as perfectly ordered, and any mixing of its elements on one kind of site, as in a solid solution, would usually lower the conductivity, and greatly if their masses differ widely.", "The conductivity is a mean over directions, for the perfect lattice as it is at 0 K, whether or not that survives to this temperature.", "The force constants were fitted to the forces in 58 randomly displaced supercells, with Born charges found by perturbation theory with PBEsol+U, on the crystal as relaxed in that, with a U of 3.9 eV on Mn.", "The forces are those of the antiferromagnetic state that was calculated, at 0 K. Heat that the spins carry is left out, and so is their scattering of phonons. That scattering would lower the lattice's part, above all where the spins are disordered. In our test at 300 K, MnF₂, MnO and MnTe, and NiO and Fe₂O₃ with a U, came out at 0.7 to 1.4 times their measured conductivities, but Cr₂O₃ at 3.4 times.", "The strongest bonds set the cubic forces' share, which says little of a loosely held atom.", "The carriers' medians are weighted by the heat that each mode carries, and that of the free path needn't be the product of the other two. These medians follow whichever modes still carry the heat, so more scattering can raise them.", "The carriers' speed along a direction is only its part that way, and the figures that name no direction are of the mean.", "Branches are counted from the lowest at each wavevector.", "The phonons' mesh has 910 wavevectors, and a listed mode's share of the heat is that of all its equivalent wavevectors together. The modes nearest Γ also stand for the longer waves that the mesh misses, so their shares, and those of the lowest frequencies, depend on the mesh.", "Tunnelling between branches is in the conductivity, and is left out of the shares of the heat and of the medians.", "The heat capacity and the diffusivity too are the vibrations' alone.", "Wavevectors q are in the reciprocal axes of the conventional cell.", "The remaining notes are on the crystal's structure and ground state.", "In our tests on oxides, the gap in r²SCAN with a U missed measured ones by 0.5 eV on average, and was about as often too wide as too narrow.", "r²SCAN+U can choose the wrong magnetic order, or give one to a crystal that really has none."], "caution": "Some of these results are doubtful; see the notes after them.", "values": {"conductivity_W_per_m_K": 4.0, "conductivity_by_axis_W_per_m_K": {"a": 4.6, "b": 5.0, "c": 2.6}, "principal_conductivities_W_per_m_K": [2.5, 4.6, 5.0], "isotopically_pure_conductivity_W_per_m_K": 4.0, "conductivity_in_100_nm_grains_W_per_m_K": 3.2, "conductivity_by_axis_within_one_100_nm_grain_W_per_m_K": {"a": 3.5, "b": 4.1, "c": 2.1}, "frequency_below_which_heat_is_carried_in_100_nm_grains_cm-1": {"50%": 89, "90%": 327}, "percent_of_heat_by_the_lowest_three_branches_in_100_nm_grains": 62, "lattice_thermal_diffusivity_mm2_per_s": 1.4, "isochoric_heat_capacity_MJ_per_m3_K": 2.96, "heat_carriers": {"median_free_path_nm": 14, "median_speed_km_per_s": 3.0, "median_lifetime_ps": 3.9, "percent_of_heat_capacity_that_carries_half_the_heat": 0.97}, "heat_carriers_along_the_best_direction": {"median_speed_km_per_s": 2.7, "median_lifetime_ps": 2.9, "percent_of_heat_capacity_that_carries_half_the_heat": 0.85}, "heat_carriers_along_the_worst_direction": {"median_speed_km_per_s": 2.0, "median_lifetime_ps": 4.5, "percent_of_heat_capacity_that_carries_half_the_heat": 0.42}, "frequency_below_which_heat_is_carried_cm-1": {"50%": 69, "90%": 300}, "percent_of_heat_by_frequency_cm-1": {"0 to 50": 34, "50 to 100": 31, "100 to 150": 12, "150 to 200": 4, "200 to 250": 4, "250 to 300": 5, "300 to 350": 4, "350 to 400": 1, "400 to 450": 0, "over 450": 5}, "percent_of_heat_by_branch": {"1": 32, "2": 22, "3": 17, "4": 4, "5": 2, "6": 2, "7 to 36": 21}, "modes_that_carry_the_most_heat": [{"branch": 1, "at": "q = (1/5, 0, 0)", "equivalent_wavevectors": 2, "frequency_cm-1": 17, "speed_km_per_s": 3.0, "lifetime_ps": 170, "percent_of_heat": 4.0}, {"branch": 2, "at": "q = (0, 1/13, 0)", "equivalent_wavevectors": 2, "frequency_cm-1": 22, "speed_km_per_s": 3.5, "lifetime_ps": 71, "percent_of_heat": 3.0}, {"branch": 3, "at": "q = (1/5, 0, 0)", "equivalent_wavevectors": 2, "frequency_cm-1": 40, "speed_km_per_s": 7.0, "lifetime_ps": 15, "percent_of_heat": 2.0}, {"branch": 1, "at": "q = (0, 1/13, 0)", "equivalent_wavevectors": 2, "frequency_cm-1": 17, "speed_km_per_s": 2.7, "lifetime_ps": 80, "percent_of_heat": 2.0}, {"branch": 1, "at": "q = (1/5, 0, −1/7)", "equivalent_wavevectors": 2, "frequency_cm-1": 24, "speed_km_per_s": 3.0, "lifetime_ps": 57, "percent_of_heat": 1.7}, {"branch": 2, "at": "q = (0, 0, 1/7)", "equivalent_wavevectors": 2, "frequency_cm-1": 20, "speed_km_per_s": 2.7, "lifetime_ps": 65, "percent_of_heat": 1.6}, {"branch": 3, "at": "q = (1/5, 1/13, 0)", "equivalent_wavevectors": 4, "frequency_cm-1": 62, "speed_km_per_s": 7.0, "lifetime_ps": 5.8, "percent_of_heat": 1.5}, {"branch": 1, "at": "q = (0, 1/13, 1/7)", "equivalent_wavevectors": 4, "frequency_cm-1": 28, "speed_km_per_s": 3.1, "lifetime_ps": 27, "percent_of_heat": 1.5}], "heat_capacity_weighted_anharmonic_linewidth_percent_of_frequency": 4.6, "cubic_forces_at_classical_thermal_displacements_percent_of_harmonic": 22, "four_phonon_percent_of_heat_carrying_phonons_scattering": 10, "tunnelling_percent_of_conductivity": 17}, "structure": {"cell": {"a": 12.058, "b": 3.858, "c": 6.93, "beta": 106.65}, "sites": [["Mn", "4i", 0.2007, 0, 0.3075], ["Nb", "4i", 0.105, 0, 0.7319], ["O", "4i", 0.0584, 0, 0.3711], ["O", "4i", 0.1314, 0, 0.9955], ["O", "4i", 0.266, 0, 0.6647], ["O", "4i", 0.36, 0, 0.2982]], "relaxed_in": "r²SCAN+U (U = 1.7 eV on Mn)", "starting_structure": "a calculated one from the Alexandria database"}, "ground_state": {"method": "r²SCAN+U", "program": "dft", "energy_above_hull_meV_per_atom": 27, "magnetic_order": "antiferromagnetic"}, "notes_on_the_results": {"notes": ["The direction of the lowest principal value lies 4° from the normal to a and b.", "The conductivity would be 10% higher without four-phonon scattering, and unchanged in the relaxation-time approximation.", "Our own correction for the longest sound waves, which phono3py's mesh samples poorly, gives 10% of the conductivity.", "The grains' walls are taken to scatter every phonon. The conductivity in grains includes 0.68 W/(m K) of tunnelling, which was calculated again with the walls' scattering added to the modes' widths. The values by axis within one grain include tunnelling.", "Tunnelling isn't calculated again for the mean values without four-phonon scattering and with one isotope of each element, but is held at 0.68 W/(m K).", "By the fitted force constants, the lowest optical mode at Γ is 97 cm⁻¹, moving the atoms mostly along b, with 69% of its kinetic energy on Nb, 16% on O and 15% on Mn; and the lowest mode of the waves that double the cell, at q = (0, 0, 1/2), is 45 cm⁻¹, moving the atoms mostly along a, with 47% of its kinetic energy on Nb, 27% on Mn and 26% on O. A mode can be low because its atoms are heavy, so these shares needn't show which atom is held most loosely.", "At 600 K its phonons are strongly damped. Heat then also shifts their frequencies, which is left out, and can change the value by a third or more.", "A separate calculation of its harmonic spectrum, by frozen waves, found no imaginary mode at its own wavevectors.", "The remaining notes are on the crystal's structure and ground state.", "Another structure of this formula, one built by analogy in space group Cmmm, lies 7 meV per atom below the crystal."]}, "run_times": {"this_property": ["Drawing of randomly displaced supercells: 1 s on 4 vCPUs (AMD EPYC).", "r²SCAN+U single point, 62 runs (spin-polarised): from 32 s (72 atoms, 2×2×2 k-mesh) to 3.7 min (120 atoms, 18 k-points) on 16 vCPUs (AMD EPYC), summing to 77 min.", "PBEsol+U single point, 4 runs (24 atoms, spin-polarised): from 10 s (24 k-points, light settings) to 14 s (36 k-points) on 4 vCPUs (AMD EPYC), summing to 48 s.", "PBEsol+U single point, 2 runs (24 atoms, spin-polarised): 13 s (120 k-points) and 16 s (160 k-points) on 16 vCPUs (AMD EPYC).", "PBEsol+U search for the lowest filling of the orbitals, 2 runs (24 atoms, 10 k-points, spin-polarised, light settings): 8 to 11 s each on 4 vCPUs (AMD EPYC).", "PBEsol+U relaxation (24 atoms, 81 k-points, spin-polarised, 6 steps): 23 s on 16 vCPUs (AMD EPYC).", "PBEsol+U single point with band energies, 2 runs (24 atoms, 120 k-points, spin-polarised): 18 s (bands at 35 k-points) and 33 s (bands at 132 k-points) on 16 vCPUs (AMD EPYC).", "PBEsol+U DFPT permittivity and Born charges with their ground state (24 atoms, 80 k-points, further k-points of its own for the field's response, spin-polarised): 2.4 min on 16 vCPUs (AMD EPYC).", "phono3py and FourPhonon, phonon Boltzmann transport with three-phonon scattering and randomly sampled four-phonon processes, after a fit of force constants to given forces (12 atoms, 910 three-phonon q-points): 7.5 min on 16 vCPUs (AMD EPYC).", "Together these used 24 vCPU-hours."]}}